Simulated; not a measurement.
{"material": "amorphous Ta₆₁Ti₂₆Al₁₃ oxide", "family": "optical oxide films and glasses", "design": {"base": "Ta", "second": "Al", "second_percent": 13, "third": "Ti", "third_percent": 26, "fourth": null, "fourth_percent": 0}, "nominal_atomic_percent": {"Al": 4.01, "O": 69.14, "Ta": 18.83, "Ti": 8.02}, "method": "One cell of this glass, which learned potentials quenched from the melt and DFT then relaxed. One cell's values scatter about the glass's. Springs kept the hot anions from pairing. So fast a quench leaves more disorder than a real glass has, and the composition may really crystallise or unmix. VASP then calculated the cells in r²SCAN+rVV10 at one k-point, without spin. A cell counts as relaxed if no force is over 0.15 eV/Å. A learned potential proposes how the ions follow a strain or a field, and directions in which it slides are pinned. That can leave one cell's modulus a fifth too high. The moduli are Voigt's averages, an upper bound. Neighbours are counted within 1.32 times the cation's usual distance to its three nearest anions, and their means are over the cations. The mean bond length averages each kind of bond's median. The formation energy is from the elements' crystals and molecules, whose runs had their own cutoff and k-meshes, with no correction. The electrons' responses are plain r²SCAN's. The spectrum is of independent electrons on a finer mesh, with the empty bands raised by HSE06's shift. Tauc's line is fitted where α is 30,000 to 200,000 per cm, and no gap is given where it ends well below the cells' lowest transitions. The index is at 633 nm, from ε∞ in a finite field, with that spectrum's dispersion.", "check_against_measurements": {"summary": "Against measurements on dense films and bulk glasses of oxides and oxynitrides, this method's mean error, and its root-mean-square error in a change, were: density 1% low and 5% (45 cases); Young's modulus 18% low and 21% (29 cases); index 1% high and 3% (34 cases); dielectric constant κ 3% low and 37% (76 cases); Tauc gap 13% low and 23% (31 cases, and 1 with no value). Over amorphous materials of all sorts, they were 1% high and 2% for 50 bond lengths, and 1% high and 13% for 53 coordination numbers. No formation energy or thermal conductivity was compared.", "properties": {"density": {"bar": "met", "least_change_taken_as_resolved": "12%"}, "Young's modulus": {"bar": "missed, with an error in a change of 21% (23% among films), against a bar of 11% and 64% for predicting no change", "least_change_taken_as_resolved": "26%"}, "refractive index": {"bar": "missed, with an error in a change of 4.1% among films, against a bar of 3.5% and 19% for predicting no change", "least_change_taken_as_resolved": "7%"}, "dielectric constant κ": {"bar": "missed, with an error in a change of 37% (45% among films), against a bar of 15% and 90% for predicting no change", "least_change_taken_as_resolved": "57%"}, "Tauc gap": {"bar": "missed, with an error in a change of 23%, against a bar of 9% and 39% for predicting no change", "least_change_taken_as_resolved": "26%"}, "mean bond length": {"bar": "missed, with an error in a change of 2.7% among films, against a bar of 2% and 22% for predicting no change", "least_change_taken_as_resolved": "4%"}, "mean coordination number": {"bar": "missed, with an error in a change of 13% (15% among films), against a bar of 10% and 69% for predicting no change", "least_change_taken_as_resolved": "17%"}}}, "atoms_in_the_cell": {"Al": 4, "O": 67, "Ta": 18, "Ti": 8}, "density_g_per_cm3": 6.33, "youngs_modulus_gpa": 89.149, "mean_coordination": 5.3, "mean_bond_length_angstrom": 1.922, "formation_energy_ev_per_atom": -3.088, "static_dielectric_constant": 20.318, "refractive_index": 2.118, "tauc_gap_ev": 4.292, "bulk_modulus_gpa": 66.633, "shear_modulus_gpa": 34.905, "electronic_dielectric_constant": 4.294, "hse06_gap_between_levels_at_gamma_ev": 4.272, "failures": [], "structure_from_the_learned_potential": {"cubic_cell_side_angstrom": 10.85, "positions_angstrom": {"Al": [[8.178, 0.411, 10.252], [1.797, 8.175, 1.25], [3.631, 2.221, 5.013], [8.283, 2.778, 7.689]], "O": [[4.565, 5.995, 8.107], [7.556, 6.495, 1.788], [6.566, 1.063, 9.875], [4.687, 10.66, 0.447], [5.449, 7.258, 3.659], [4.089, 2.905, 8.65], [7.711, 3.935, 6.22], [2.604, 4.982, 10.486], [0.51, 7.316, 4.11], [8.964, 1.572, 9.136], [10.596, 2.249, 4.485], [7.626, 1.533, 4.551], [8.933, 5.809, 7.837], [9.261, 1.661, 6.531], [3.274, 6.287, 5.009], [3.676, 8.452, 8.206], [5.378, 8.039, 0.366], [1.979, 3.71, 1.603], [6.543, 4.4, 3.712], [2.533, 0.404, 1.39], [4.473, 2.583, 1.22], [2.762, 8.262, 2.737], [2.766, 8.668, 10.719], [4.946, 4.781, 10.434], [10.029, 3.532, 7.962], [0.251, 1.706, 2.158], [6.918, 3.511, 8.712], [7.38, 6.633, 10.026], [1.66, 10.052, 7.933], [5.911, 6.171, 5.906], [0.657, 7.087, 7.057], [0.834, 4.68, 3.548], [4.681, 8.863, 5.971], [8.457, 2.787, 2.425], [9.205, 10.704, 3.763], [4.408, 0.038, 8.522], [6.479, 1.75, 6.918], [9.865, 8.696, 8.506], [1.235, 6.542, 1.255], [0.507, 0.472, 10.069], [4.582, 10.137, 3.267], [3.601, 0.803, 6.107], [10.173, 9.874, 5.985], [6.443, 0.819, 2.071], [7.287, 4.041, 0.552], [7.905, 9.444, 10.295], [0.132, 5.817, 9.757], [9.098, 0.497, 0.905], [2.881, 1.818, 3.374], [7.261, 7.572, 7.233], [1.95, 2.913, 5.337], [7.149, 9.05, 2.208], [7.952, 10.252, 7.453], [9.094, 4.879, 3.783], [9.816, 4.866, 1.267], [7.085, 9.727, 5.04], [0.476, 9.32, 1.449], [4.186, 5.061, 2.654], [2.058, 9.124, 5.672], [9.0, 6.76, 5.339], [4.672, 3.682, 5.531], [5.944, 8.717, 8.777], [0.476, 3.226, 10.323], [0.995, 1.76, 7.617], [0.009, 4.712, 6.023], [1.85, 4.704, 7.936], [5.147, 1.824, 4.005]], "Ta": [[3.345, 10.034, 6.964], [4.396, 0.909, 2.144], [0.315, 8.95, 7.238], [2.254, 7.73, 4.392], [6.421, 2.991, 4.981], [0.739, 0.253, 1.046], [1.226, 2.844, 3.36], [10.773, 5.518, 7.963], [0.69, 4.909, 0.568], [0.176, 2.753, 6.255], [8.22, 0.994, 2.53], [8.556, 0.056, 5.562], [8.128, 4.726, 2.168], [5.29, 7.592, 7.294], [3.455, 4.675, 8.843], [6.029, 9.036, 3.65], [5.526, 1.649, 8.508], [4.405, 9.268, 10.116]], "Ti": [[3.784, 4.237, 1.128], [4.893, 5.62, 4.292], [7.155, 7.87, 0.58], [7.843, 5.943, 6.323], [6.72, 4.861, 9.977], [10.819, 2.002, 9.175], [7.942, 8.844, 8.481], [10.456, 5.715, 4.51]]}}, "structure_relaxed_by_dft": {"cubic_cell_side_angstrom": 10.813, "positions_angstrom": {"Al": [[8.153, 0.4, 10.214], [1.814, 8.15, 1.243], [3.619, 2.228, 4.968], [8.275, 2.782, 7.674]], "O": [[4.55, 5.96, 8.047], [7.459, 6.466, 1.779], [6.539, 1.018, 9.844], [4.666, 10.622, 0.446], [5.409, 7.227, 3.621], [4.05, 2.868, 8.625], [7.705, 3.917, 6.204], [2.572, 4.927, 10.44], [0.57, 7.324, 4.068], [8.931, 1.574, 9.108], [10.541, 2.248, 4.49], [7.602, 1.508, 4.525], [8.873, 5.766, 7.851], [9.229, 1.664, 6.526], [3.26, 6.254, 4.996], [3.669, 8.417, 8.147], [5.337, 8.003, 0.365], [1.977, 3.67, 1.603], [6.517, 4.367, 3.687], [2.506, 0.393, 1.377], [4.478, 2.573, 1.187], [2.802, 8.258, 2.708], [2.732, 8.634, 10.643], [4.922, 4.795, 10.374], [10.004, 3.531, 7.946], [0.225, 1.66, 2.177], [6.871, 3.462, 8.672], [7.351, 6.644, 9.971], [1.678, 10.032, 7.944], [5.937, 6.151, 5.845], [0.712, 7.06, 7.04], [0.736, 4.664, 3.472], [4.636, 8.821, 5.892], [8.444, 2.792, 2.43], [9.176, 10.632, 3.766], [4.395, 0.028, 8.496], [6.443, 1.716, 6.855], [9.857, 8.626, 8.486], [1.27, 6.514, 1.263], [0.5, 0.415, 10.005], [4.551, 10.126, 3.287], [3.594, 0.838, 6.084], [10.166, 9.887, 5.994], [6.445, 0.804, 2.053], [7.243, 4.047, 0.525], [7.879, 9.407, 10.268], [0.129, 5.783, 9.75], [9.104, 0.477, 0.889], [2.871, 1.799, 3.345], [7.239, 7.531, 7.208], [1.944, 2.94, 5.289], [7.121, 9.032, 2.221], [7.954, 10.194, 7.453], [8.965, 5.031, 3.829], [9.75, 4.872, 1.299], [7.066, 9.662, 5.055], [0.469, 9.256, 1.474], [4.17, 5.027, 2.637], [2.022, 9.137, 5.666], [9.089, 6.864, 5.436], [4.649, 3.693, 5.496], [5.923, 8.685, 8.728], [0.44, 3.188, 10.337], [1.009, 1.758, 7.602], [10.802, 4.722, 5.993], [1.806, 4.651, 7.898], [5.135, 1.83, 3.97]], "Ta": [[3.338, 10.023, 6.935], [4.367, 0.89, 2.119], [0.351, 8.929, 7.218], [2.306, 7.747, 4.379], [6.406, 2.963, 4.981], [0.698, 0.219, 1.031], [1.205, 2.822, 3.339], [10.739, 5.523, 7.942], [0.678, 4.888, 0.606], [0.184, 2.765, 6.248], [8.218, 0.973, 2.532], [8.529, 0.045, 5.573], [8.063, 4.701, 2.187], [5.271, 7.554, 7.237], [3.43, 4.641, 8.795], [5.988, 9.005, 3.664], [5.525, 1.655, 8.474], [4.388, 9.228, 10.057]], "Ti": [[3.779, 4.211, 1.103], [4.873, 5.585, 4.276], [7.114, 7.848, 0.598], [7.873, 5.947, 6.278], [6.698, 4.871, 9.914], [10.791, 1.975, 9.159], [7.938, 8.768, 8.48], [10.433, 5.757, 4.486]]}}, "run_times": ["melt and quench on the learned potential PET-MAD-S 1.6 (with VASP's single points, to correct its pressure), 6 runs (97 to 104 atoms): 5,320 to 9,472 s each on 4 vCPUs (AMD EPYC).", "r²SCAN+rVV10 relaxation in VASP, 6 runs (97 to 104 atoms): 304 to 1,358 s each on 16 vCPUs (AMD EPYC, Intel Xeon).", "r²SCAN response to a field in VASP, 4 runs (97 to 104 atoms): 630 to 1,826 s each on 16 vCPUs (AMD EPYC, Intel Xeon).", "r²SCAN+rVV10 force constants in VASP, 4 runs (97 to 104 atoms): 396 to 797 s each on 16 vCPUs (AMD EPYC, Intel Xeon).", "r²SCAN+rVV10 elastic constants in VASP, 6 runs (97 to 104 atoms): 665 to 1,776 s each on 16 vCPUs (AMD EPYC).", "HSE06 levels in VASP, 4 runs (97 to 104 atoms): 149 to 283 s each on 16 vCPUs (AMD EPYC, Intel Xeon).", "r²SCAN optical spectrum in VASP, 4 runs (97 to 104 atoms): 420 to 1,154 s each on 16 vCPUs (AMD EPYC)."]}